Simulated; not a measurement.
{"formula": "TiTeSe", "space_group": "P2/m", "property": "optical response and colour of a metal", "method": {"name": "r²SCAN+rVV10", "program": "dft", "known_error": "In our tests on 21 metals, its reflectance near 633 nm missed the measured one by 4 percentage points in the median, but by 19 to 28 in copper, TiN and AuAl₂, and in an earlier test by 38 in VN."}, "notes": ["The spectrum is that of independent particles, without local fields or spin–orbit coupling. The free electrons' damping isn't calculated, but taken as 0.1 eV. The transitions between bands are smeared by 0.1 eV, and their lifetimes, which would smooth peaks and dips, are left out.", "A reflectance is a flat surface's at normal incidence, and the colour is that of its mirror reflection in daylight. They and ε are means over polarisations. The film is free-standing and has that mean ε, and the sunlight is AM1.5G. The sphere is far smaller than the wavelength, and a value for a range is a mean over photon energy. The dip is the lowest clear local minimum from 390 to 750 nm, and its place is only rough.", "Local fields would change ε most for light polarised perpendicular to its layers.", "The lowest plasmon is taken as the first energy at which ε₁ rises through zero with an ε₂ under 2, or under 5 if that zero is sharp. The strongest peak of energy loss can lie far higher."], "values": {"unscreened_plasma_energy_of_free_electrons_eV": 1.73, "least_unscreened_plasma_energy_over_polarisations_eV": 0.82, "polarisation_of_plasmon_and_onset": "in the direction in which the crystal conducts best", "lowest_plasmon_eV": 6.37, "interband_onset_eV": null, "reflectance_percent": {"450 nm": 33, "550 nm": 34, "633 nm": 39, "650 nm": 40}, "permittivity_at_633_nm": {"ε1": 3.4, "ε2": 9.6}, "dip_in_reflectance": {"wavelength_nm": 450, "reflectance_percent": 33}, "interband_ε2": {"0.5 eV": 23, "0.75 eV": 18, "1 eV": 18, "1.25 eV": 19, "1.5 eV": 16, "2 eV": 9.2, "3 eV": 10, "5 eV": 6.5}, "colour_CIELAB": {"L*": 66, "a*": 4, "b*": 2, "C*": 5}, "sunlight_absorbed_by_an_opaque_piece_percent": 57, "daylight_through_a_10_nm_film_percent": 46, "width_of_hyperbolic_range_eV": 0.11, "absorption_of_a_small_sphere_in_water_um2_per_um3": {"400 to 700 nm": 14, "700 to 1350 nm": 6.0}, "mean_interband_ε2_from_800_to_2500_nm": 18}, "structure": {"cell": {"a": 6.34, "b": 3.62, "c": 6.501, "beta": 92.4}, "sites": [["Ti", "1a", 0, 0, 0], ["Ti", "1e", 0.5, 0.5, 0], ["Te", "2m", 0.3206, 0, 0.7246], ["Se", "2n", 0.1777, 0.5, 0.2244]], "relaxed_in": "r²SCAN+rVV10", "starting_structure": "a calculated one from the Open Quantum Materials Database"}, "ground_state": {"method": "r²SCAN+rVV10", "program": "dft", "energy_above_hull_meV_per_atom": 15, "magnetic_order": "none"}, "notes_on_the_results": {"notes": ["The free electrons' plasma energy is 1.73 eV (2.1 at 3° from a, 2.0 along b and 0.8 nearly perpendicular to the ab plane). The plasmon is given for light polarised in the direction in which the crystal conducts best. That polarisation's ε₁ first rises through zero at 0.52 eV, but with an ε₂ of 11 that is too damped to count as a plasmon. The lowest zero that is sharp, or has little loss, is the plasmon at 6.37 eV.", "Up to 8 eV, the mean ε₂ of the transitions between bands has a local peak of 13 at 3.4 eV. For light polarised in the direction in which the crystal conducts best, the ε₂ of the transitions between bands is already over 1 at 0.3 eV, the lowest energy that is looked at, so no onset is given. A clear window, in which it stays under 1 just above the plasmon, is looked for only where the plasmon lies under 5 eV.", "At 633 nm, by axis, ε is −0.64 + 9.8i along a, 1.5 + 13i along b and 9.3 + 5.8i perpendicular to the ab plane. Depending on the polarisation, the reflectance runs from 31 to 45%, a contrast of 14 points.", "The absorption of a small sphere of it in water has no strong, clear peak between 0.5 and 5 eV, but rises to 79 μm² per μm³ by 5 eV. The sphere's plasmon needs ε₁ near −3.5 and a small ε₂.", "From 0.32 eV to 0.43 eV the crystal is hyperbolic: ε₁ is negative for one polarisation and positive for another, and in both larger in size than ε₂. The loss matters least at 0.36 eV, where ε is −38 + 33i along a and 13 + 7.0i perpendicular to the ab plane. Its lower end is set by the negative ε₁, and just beyond it ε is −52 + 55i along a. Its upper end is set by the negative ε₁, and just beyond it ε is −16 + 16i along a.", "The remaining notes are on the crystal's structure and ground state.", "The crystal lies 15 meV per atom above another structure of this formula, one from the Materials Project in space group P3m1."]}, "run_times": {"this_property": ["r²SCAN+rVV10 single point with independent-particle optics (6 atoms, 400 k-points, 200-point k-mesh for the optics, 97 bands, k·p interpolation between the k-points): 2.0 min on 4 vCPUs (Intel Xeon)."]}}